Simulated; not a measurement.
{"series": "Responses to fields and strains: HfO2 with 2n Pr on cation sites and n anion vacancies, in a cell of 32 formula units, stress-free", "what_changes": "the number n", "about": "These values are gathered from the members' own records, and the series may have further members that aren't given here. A pair of members is compared in the methods that have both. The methods disagree on it if two put it in opposite orders, each by more than any stated margin, and it's otherwise too close to tell if one is within that margin. Signs are counted likewise. A percentage is null where the mean size is within the margin. Agreement between methods doesn't show that they're right.", "quantities": [{"quantity": "the polar phase's mean static permittivity", "methods_and_checks": ["DFT, for one domain at 0 K, from structures that the learned potential PET-MAD proposed. Each functional has its own relaxations. Against measurements, the static permittivity of stress-free cells in r²SCAN+rVV10 had errors of −31 to +145% (8 values) in HfO2 and its alloys and −11 to +27% (6 values) in ZrO2 and its alloys."], "members": [{"member": "n = 0 (Hf32O64)", "r²SCAN+rVV10": 20.9, "r²SCAN": 21.6, "PBEsol": 22.3, "LDA": 21.1, "HSE06": 20.8}, {"member": "n = 1 (Hf30Pr2O63)", "r²SCAN+rVV10": 21.7, "r²SCAN": 22.5, "PBEsol": 23.0, "LDA": 21.8, "HSE06": 21.7}, {"member": "n = 2 (Hf28Pr4O62)", "note": "In every method the polar cell lies 34 to 36% of the way from the pure phase to the tetragonal phase, so its piezoelectric constants can be far from an undistorted one's.", "r²SCAN+rVV10": 24.1, "r²SCAN": 25.1, "PBEsol": 25.7, "LDA": 24.2, "HSE06": 24.3}, {"member": "n = 3 (Hf26Pr6O61)", "note": "In every method the polar cell lies 29 to 33% of the way from the pure phase to the tetragonal phase, so its piezoelectric constants can be far from an undistorted one's.", "r²SCAN+rVV10": 22.9, "r²SCAN": 24.0, "PBEsol": 24.5, "LDA": 22.9, "HSE06": 23.3}], "agreement": {"margin": 0.2, "all methods": {"on_each_member's_sign": {"agree": 4, "disagree": 0}, "on_each_pair's_order": {"agree": 6, "disagree": 0}}, "r²SCAN against r²SCAN+rVV10": {"on_each_member's_sign": {"agree": 4, "disagree": 0}, "on_each_pair's_order": {"agree": 6, "disagree": 0}, "mean_difference": 0.9, "mean_absolute_difference_as_percent_of_the_mean_size": 4.0, "mean_absolute_difference_in_changes_between_members_as_percent_of_their_mean_size": 13.0}, "PBEsol against r²SCAN+rVV10": {"on_each_member's_sign": {"agree": 4, "disagree": 0}, "on_each_pair's_order": {"agree": 6, "disagree": 0}, "mean_difference": 1.48, "mean_absolute_difference_as_percent_of_the_mean_size": 6.6, "mean_absolute_difference_in_changes_between_members_as_percent_of_their_mean_size": 10.2}, "LDA against r²SCAN+rVV10": {"on_each_member's_sign": {"agree": 4, "disagree": 0}, "on_each_pair's_order": {"agree": 6, "disagree": 0}, "mean_difference": 0.1, "mean_absolute_difference_as_percent_of_the_mean_size": 0.4, "mean_absolute_difference_in_changes_between_members_as_percent_of_their_mean_size": 5.6}, "HSE06 against r²SCAN+rVV10": {"on_each_member's_sign": {"agree": 4, "disagree": 0}, "on_each_pair's_order": {"agree": 6, "disagree": 0}, "mean_difference": 0.125, "mean_absolute_difference_as_percent_of_the_mean_size": 0.8, "mean_absolute_difference_in_changes_between_members_as_percent_of_their_mean_size": 15.7}}}, {"quantity": "the polar phase's e33, in C/m²", "methods_and_checks": ["DFT, for one domain at 0 K, from structures that the learned potential PET-MAD proposed. Each functional has its own relaxations. Signs are for an axis along the polarisation, as counted from the fluorite structure. This quantity wasn't checked against measurements in HfO2 or ZrO2."], "members": [{"member": "n = 0 (Hf32O64)", "r²SCAN+rVV10": -1.4, "r²SCAN": -1.27, "PBEsol": -1.34, "LDA": -1.47, "HSE06": -1.3}, {"member": "n = 1 (Hf30Pr2O63)", "r²SCAN+rVV10": -1.5, "r²SCAN": -1.38, "PBEsol": -1.43, "LDA": -1.57, "HSE06": -1.38}, {"member": "n = 2 (Hf28Pr4O62)", "note": "In every method the polar cell lies 34 to 36% of the way from the pure phase to the tetragonal phase, so its piezoelectric constants can be far from an undistorted one's.", "r²SCAN": -0.56, "PBEsol": -0.36, "LDA": -0.36, "HSE06": -0.56}, {"member": "n = 3 (Hf26Pr6O61)", "note": "In every method the polar cell lies 29 to 33% of the way from the pure phase to the tetragonal phase, so its piezoelectric constants can be far from an undistorted one's.", "r²SCAN": -0.77, "PBEsol": -0.79, "LDA": -0.86, "HSE06": -0.77}]}, {"quantity": "the polar phase's d33 with its plane clamped, in pm/V", "methods_and_checks": ["DFT, for one domain at 0 K, from structures that the learned potential PET-MAD proposed. Each functional has its own relaxations. Signs are for an axis along the polarisation, as counted from the fluorite structure. This quantity wasn't checked against measurements in HfO2 or ZrO2."], "members": [{"member": "n = 0 (Hf32O64)", "r²SCAN+rVV10": -3.42, "r²SCAN": -3.1, "PBEsol": -3.42, "LDA": -3.64, "HSE06": -3.11}, {"member": "n = 1 (Hf30Pr2O63)", "r²SCAN+rVV10": -4.03, "r²SCAN": -3.69, "PBEsol": -4.01, "LDA": -4.26, "HSE06": -3.64}, {"member": "n = 2 (Hf28Pr4O62)", "note": "In every method the polar cell lies 34 to 36% of the way from the pure phase to the tetragonal phase, so its piezoelectric constants can be far from an undistorted one's.", "r²SCAN": -1.45, "PBEsol": -0.95, "LDA": -0.9, "HSE06": -1.45}, {"member": "n = 3 (Hf26Pr6O61)", "note": "In every method the polar cell lies 29 to 33% of the way from the pure phase to the tetragonal phase, so its piezoelectric constants can be far from an undistorted one's.", "r²SCAN": -2.26, "PBEsol": -2.35, "LDA": -2.45, "HSE06": -2.18}]}, {"quantity": "the tetragonal phase's mean static permittivity", "methods_and_checks": ["DFT, for one domain at 0 K, from structures that the learned potential PET-MAD proposed. Each functional has its own relaxations. Against measurements, the static permittivity of stress-free cells in r²SCAN+rVV10 had errors of −31 to +145% (8 values) in HfO2 and its alloys and −11 to +27% (6 values) in ZrO2 and its alloys."], "members": [{"member": "n = 0 (Hf32O64)", "r²SCAN+rVV10": 79.6, "r²SCAN": 122.1, "PBEsol": 85.4, "LDA": 56.2, "HSE06": 81.3}, {"member": "n = 1 (Hf30Pr2O63)", "note": "In every method the tetragonal cell has distorted with the cell's own period, and only 30 to 53% of the Hf and Zr that could have eight bonds keep them. That can halve its permittivity. In r²SCAN+rVV10 the tetragonal cell would deform if it were wholly free, so its permittivity is only that of a held cell. The other methods weren't tested for that. The tetragonal phase's ions don't respond linearly to fields of ±1 MV/cm in r²SCAN+rVV10, so its linear values may hold only for much smaller ones.", "PBEsol": 39.0, "LDA": 33.4, "HSE06": 35.1}, {"member": "n = 2 (Hf28Pr4O62)", "note": "In r²SCAN+rVV10 and PBEsol the tetragonal cell has distorted with the cell's own period, and only 57% of the Hf and Zr that could have eight bonds keep them. That can halve its permittivity. The other methods are in a less distorted form. In r²SCAN+rVV10 the tetragonal cell would deform if it were wholly free, so its permittivity is only that of a held cell. The other methods weren't tested for that.", "LDA": 37.4}, {"member": "n = 3 (Hf26Pr6O61)", "note": "In r²SCAN+rVV10 it's nearer to the cubic phase than to the tetragonal one. In every method the tetragonal cell has distorted with the cell's own period, and only 25 to 31% of the Hf and Zr that could have eight bonds keep them. That can halve its permittivity.", "r²SCAN+rVV10": 28.3, "r²SCAN": 28.0, "PBEsol": 30.4, "LDA": 28.4, "HSE06": 27.0}]}, {"quantity": "the monoclinic phase's mean static permittivity", "methods_and_checks": ["DFT, for one domain at 0 K, from structures that the learned potential PET-MAD proposed. Each functional has its own relaxations. Against measurements, the static permittivity of stress-free cells in r²SCAN+rVV10 had errors of −31 to +145% (8 values) in HfO2 and its alloys and −11 to +27% (6 values) in ZrO2 and its alloys."], "members": [{"member": "n = 0 (Hf32O64)", "r²SCAN+rVV10": 17.3, "r²SCAN": 17.6, "PBEsol": 18.2, "LDA": 17.5, "HSE06": 17.0}, {"member": "n = 1 (Hf30Pr2O63)", "r²SCAN+rVV10": 17.8, "r²SCAN": 18.3, "PBEsol": 18.7, "LDA": 17.9, "HSE06": 17.5}, {"member": "n = 2 (Hf28Pr4O62)", "r²SCAN+rVV10": 17.9, "r²SCAN": 18.4, "PBEsol": 18.8, "LDA": 17.9, "HSE06": 17.7}, {"member": "n = 3 (Hf26Pr6O61)", "r²SCAN+rVV10": 18.6, "r²SCAN": 18.9, "PBEsol": 19.3, "LDA": 18.5, "HSE06": 18.1}], "agreement": {"margin": 0.2, "all methods": {"on_each_member's_sign": {"agree": 4, "disagree": 0}, "on_each_pair's_order": {"agree": 5, "disagree": 0, "too_close_to_tell": 1}}, "r²SCAN against r²SCAN+rVV10": {"on_each_member's_sign": {"agree": 4, "disagree": 0}, "on_each_pair's_order": {"agree": 5, "disagree": 0, "too_close_to_tell": 1}, "mean_difference": 0.4, "mean_absolute_difference_as_percent_of_the_mean_size": 2.2, "mean_absolute_difference_in_changes_between_members_as_percent_of_their_mean_size": 20.0}, "PBEsol against r²SCAN+rVV10": {"on_each_member's_sign": {"agree": 4, "disagree": 0}, "on_each_pair's_order": {"agree": 5, "disagree": 0, "too_close_to_tell": 1}, "mean_absolute_difference_as_percent_of_the_mean_size": 4.7, "mean_absolute_difference_in_changes_between_members_as_percent_of_their_mean_size": 15.0}, "LDA against r²SCAN+rVV10": {"on_each_member's_sign": {"agree": 4, "disagree": 0}, "on_each_pair's_order": {"agree": 5, "disagree": 0, "too_close_to_tell": 1}, "mean_difference": 0.05, "mean_absolute_difference_as_percent_of_the_mean_size": 0.6, "mean_absolute_difference_in_changes_between_members_as_percent_of_their_mean_size": 25.0}, "HSE06 against r²SCAN+rVV10": {"on_each_member's_sign": {"agree": 4, "disagree": 0}, "on_each_pair's_order": {"agree": 5, "disagree": 0, "too_close_to_tell": 1}, "mean_difference": -0.325, "mean_absolute_difference_as_percent_of_the_mean_size": 1.8, "mean_absolute_difference_in_changes_between_members_as_percent_of_their_mean_size": 22.5}}}]}